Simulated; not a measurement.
{"step": "BH3* + Cl* → BH2* + HCl*", "face": "Mo(321)", "about": "Part of a network of reactions for the thermal atomic layer deposition of Mo on itself. The slab was cut from the crystal at rev-vdW-DF2's lattice (a = 3.149 Å), and is 8.2 Å thick, with its lowest 45% of atoms held. It has narrow (110) terraces, between close-packed steps. In rev-vdW-DF2's tests of this slab with Cl, CO and an adatom, a finer k-mesh than the energies' moved an energy of adsorption by up to 0.02 eV (0.9%), a wider cell (where the site was the same) by 0.010 eV (0.5%), and more held layers by 0.007 eV (0.4%), where the percentages are of those energies' mean size.", "method": "Plane-wave PAW DFT in our DFT code. rev-vdW-DF2 made the structures and vibrations, from starts that learned potentials proposed, and r²SCAN+rVV10, optB88-vdW and RPBE are single points on those structures. optB88-vdW is close kin to rev-vdW-DF2, so their agreement shows little, and RPBE has no dispersion, so it binds large fragments too weakly. A star marks what is adsorbed. Each fragment is alone in its cell on a clean face, where a film that grows is crowded and rough. Energies are electronic, with no zero-point energy unless they say so. The slab is Mo66, with its lowest 30 atoms held, in a cell of 1.11 nm² by 27.5 Å, with a dipole correction. Its k-mesh is 2×2 shifted for structures and 3×3 for energies, which are extrapolated from a Gaussian smearing of 0.2 eV. Each energy had a search for lower electronic states. rev-vdW-DF2's also tested for a magnet, and the other methods have spin only where it found one. Wavenumbers are with the slab held still, so by the reduced mass the stretch of a bond to one of its atoms is too low, by up to about half where that atom is much the lighter. Reactants and products are each at their lowest found, and apart, from runs that aren't among those timed here. Atoms count as bonded within 1.22 times the sum of their covalent radii plus 0.1 Å, and hollows of different stacking aren't told apart.", "search": "The learned potential PET-MAD began 36 scans and 80 guesses with the bonds half made, and refined the lowest. Another learned potential climbed from 32 copies of the lowest tops. DFT tried 2 of the lowest paths, and a lower one may exist. Moves between sites and conformers are taken to be faster than the step. One calculator jumped between all these structures, which is the likely cause of any warning on its trajectory's energy.", "known_errors": ["Against 15 barriers of small molecules on Ru, Rh, Ir and NiAl, derived from measurements (three are those of functionals that match molecular beams, one of them RPBE), the mean absolute error was 0.41 eV (46% of the mean size) in rev-vdW-DF2, 0.50 (55%) in r²SCAN+rVV10, 0.35 (39%) in optB88-vdW and 0.16 (18%) in RPBE. On average rev-vdW-DF2 put the 7 from the gas 0.56 eV (77%) too low, the 5 splittings on the surface 0.29 eV (31%) too low and the 3 recombinations 0.28 eV (22%) too high. In rev-vdW-DF2, 29 differences between them of over 0.2 eV (0.87 on average) were 58% off, and 86% had the right sign. So rev-vdW-DF2 missed our pass mark (0.2 eV and 25%, with differences under 50% off and 85% right in sign). RPBE met it. Trends between faces are barely tested. No measured case had a halogen, a precursor or a large ligand, or was on Mo or a silicide.", "A random 162 steps were searched again on PET-MAD alone, about three times as hard and from another seed. In rev-vdW-DF2 its top was over 0.1 eV lower (about 14% of a typical barrier) in 24, and that much higher in 11. Only 10 of the lower ones were converged saddles that lead to the products, and those were at most 0.5 eV lower.", "As a test of the program alone, VASP made r²SCAN+rVV10 single points on the same structures for 1099 steps of smaller fragments without spin. Its barriers differed from our DFT code's by a mean 0.004 eV (0.6% of their mean size), and by at most 0.03."], "outcome": "The top is a saddle that was converged on DFT's forces, with a negative curvature along its mode. DFT relaxations from its two sides gave the structures before and after it. Those could stop at 0.05 eV/Å, so either may be a shelf and no true minimum.", "top_above_the_reactants_eV": {"r²SCAN+rVV10": 3.08, "optB88-vdW": 2.86, "RPBE": 2.71}, "reaction_energy_eV": {"rev-vdW-DF2": 2.14, "r²SCAN+rVV10": 2.27, "optB88-vdW": 2.16, "RPBE": 2.08, "range": "0.19 eV, 9% of their mean size (0.13 eV without RPBE)", "signs": "agree"}, "rates": {"about": "By transition-state theory, at kT/h over the highest in free energy of the top and the two sides, with no tunnelling, diffusion or count of equivalent paths. Where two fragments meet, a constant is per site, and is to be multiplied by both coverages. The adsorbate's atoms vibrate harmonically on a rigid slab, with imaginary modes and those under 50 cm⁻¹ raised to that, which understates the entropy of what is loosely bound.", "°C": [200, 300, 400], "forward": {"rev-vdW-DF2_zero_point_change_to_the_top_eV": -0.06, "rev-vdW-DF2_prefactor_over_the_top_at_300_°C_per_s": "2.2e+14", "log10_rate_constant_per_s": {"rev-vdW-DF2": [-16.4, -10.9, -7.0], "r²SCAN+rVV10": [-18.1, -12.3, -8.2], "optB88-vdW": [-15.7, -10.3, -6.5], "RPBE": [-14.1, -9.0, -5.4], "range": [4.0, 3.3, 2.8], "range_without_RPBE": [2.4, 2.0, 1.7]}}, "backward": {"rev-vdW-DF2_zero_point_change_to_the_top_eV": -0.04, "rev-vdW-DF2_prefactor_over_the_top_at_300_°C_per_s": "2.1e+13", "log10_rate_constant_per_s": {"rev-vdW-DF2": [5.3, 6.8, 7.8], "r²SCAN+rVV10": [5.0, 6.5, 7.6], "optB88-vdW": [6.3, 7.6, 8.5], "RPBE": [7.0, 8.2, 9.0], "range": [2.0, 1.7, 1.4], "range_without_RPBE": [1.3, 1.1, 0.9]}}}, "in_rev-vdW-DF2": {"apart": {"BH3*": "B to 4 Mo; H to 1 Mo (×3)", "Cl*": "Cl to 2 Mo", "BH2*": "B to 4 Mo; H to 1 Mo (×2)", "HCl*": "Cl to 2 Mo"}, "along_the_path": {"before": {"eV_against_the_top_on_the_structures_mesh": -2.63, "parting_B1–H3_Å": 1.24, "forming_H3–Cl5_Å": 2.7, "bonded": "B to 3 Mo; H to 1 Mo (×3); Cl to 2 Mo"}, "top": {"eV_against_the_top_on_the_structures_mesh": 0.0, "parting_B1–H3_Å": 3.06, "forming_H3–Cl5_Å": 1.32, "bonded": "B to 3 Mo; H to 1 Mo; Cl to 1 Mo"}, "after": {"eV_against_the_top_on_the_structures_mesh": -0.05, "parting_B1–H3_Å": 3.35, "forming_H3–Cl5_Å": 1.32, "bonded": "B to 3 Mo; H to 1 Mo (×2); Cl to 1 Mo"}}, "at_the_top": {"bonds_to_the_slab_Å": {"B1–Mo(s)": [2.18, 2.22, 2.48], "H4–Mo(s)": [2.0], "Cl5–Mo(s)": [2.63]}, "own_bonds_Å": {"B1–H2": 1.22, "B1–H4": 1.27, "H3–Cl5": 1.32}, "bader_charge_e": -0.74, "bader_charges_e": {"B1": 0.39, "H2": -0.57, "H3": 0.29, "H4": -0.54, "Cl5": -0.31}, "work_function_eV": {"clean": 4.45, "with_it": 4.22}, "d_band_centre_of_the_bonded_atoms_when_clean_eV": -0.16, "largest_move_of_a_slab_atom_Å": 0.14, "wavenumbers_cm-1": "184i 29 65 129 166 186 345 403 448 509 552 1124 2036 2365 2521", "structure_Å": "B1 0.00 0.00 1.30; H2 0.50 -0.78 2.11; H3 2.48 -0.99 2.81; H4 -0.75 0.89 1.82; Cl5 3.61 -1.65 2.65; Mo(s) -1.25 -0.69 -0.73; Mo(s) -0.32 1.77 0.07; Mo(s) 1.78 -0.17 -0.01; Mo(s) 3.80 -2.07 0.06"}}, "run_times": ["a search for a fragment's poses with the learned potential PET-MAD (70 atoms): 90 s on 16 vCPUs (Intel Xeon).", "a search for a step's saddles with the learned potential PET-MAD (71 atoms): 1,078 s on 16 vCPUs (AMD EPYC).", "rev-vdW-DF2 search for a saddle and its ends in our DFT code, with the learned potential PET-MAD choosing the steps, 2 runs (71 atoms): 381 to 1,413 s each on 16 vCPUs (AMD EPYC).", "rev-vdW-DF2 relaxation of a slab in our DFT code (66 atoms): 29 s on 16 vCPUs (AMD EPYC).", "rev-vdW-DF2 single point on a slab in our DFT code, with a search for lower electronic states, 3 runs (66 to 71 atoms): 27 to 401 s each on 16 vCPUs (AMD EPYC).", "r²SCAN+rVV10 single point on a slab in our DFT code, with a search for lower electronic states, 2 runs (66 to 71 atoms): 185 to 283 s each on 16 vCPUs (AMD EPYC, Intel Xeon).", "optB88-vdW single point on a slab in our DFT code, with a search for lower electronic states, 2 runs (66 to 71 atoms): 40 to 53 s each on 16 vCPUs (AMD EPYC).", "RPBE single point on a slab in our DFT code, with a search for lower electronic states, 2 runs (66 to 71 atoms): 35 to 144 s each on 16 vCPUs (AMD EPYC, Intel Xeon).", "searches for saddles and their ends with a learned potential, and not DFT (71 atoms): 37 s on one shared H100.", "rev-vdW-DF2 force constants of an adsorbate by finite differences in our DFT code (71 atoms): 591 s on 16 vCPUs (AMD EPYC)."]}